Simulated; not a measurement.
{"material": "amorphous Al₂Si₂O₇ on InGaAs₂", "family": "amorphous insulators on silicon, germanium and other cubic channels", "design": {"channel": "InGaAs2", "host": "Si", "guest": "Al", "share": 0.5, "nitrogen": 0}, "what": "one cell of amorphous Al₂Si₂O₇", "formula": "Al22O77Si22", "method": "Quenched from the melt with the learned potential PET-MAD, which also gave the vibrations, and relaxed with its cell in r²SCAN (our DFT code). The gap with vibrations is from one snapshot, so its difference from the gap at rest is noisy. A gap is at Γ. It passes over one filled level for every 20 anions, and up to as many empty ones that are spread over fewer than ten atoms. The optical permittivity is from r²SCAN in VASP.", "check_against_measurements": {"summary": "This method failed its check, against internal photoemission from one group on 12 channels and photoemission from seven groups on silicon. Between channels, a change in the insulator's conduction edge over the channel's valence edge was 0.68 eV off (root mean square), where 0.5 was allowed and predicting no change gives 0.70. A change of insulator was 0.69 eV off for electrons, against 0.64, and 0.87 for holes, against 0.92. Without silica, both were about twice as far off as predicting no change. Against internal photoemission, the conduction edges of insulators other than silica lay 0.5 eV too low on silicon, on average, and 0.5 eV too high on germanium. Barriers for holes were 0.7 eV too high on average, and Al₂O₃'s and HfO₂'s on silicon 0.9 to 2.3 eV too high. Nine of the alloy channels weren't compared, SiGe among them. The channel's gap, which the barrier for electrons subtracts, is unchecked, as are the density, the permittivity and the bonds.", "properties": {}}, "caveats": ["By our own rule, a cell is partly crystallised if its cations' strongest Bragg peak is over half a perfect crystal's. Glassy ones have 0.15 to 0.4 of it, and some lie between.", "The hybrid's gaps of these glasses can miss those of real films by about 2 eV either way. Silica's is 9.9 eV against a measured 8.9 (Afanas'ev and Stesmans, 2000)."], "quench_ps": 13.8, "partly_crystallised": false, "density_g_cm3": 2.332, "optical_permittivity_zz": 2.25, "gap_ev": {"r2scan": 4.85, "hse06": 5.946, "dielectric_dependent_pbe0": 8.693, "dielectric_dependent_pbe0_with_vibrations": 8.47}, "cations": {"Al": {"anions_around": 4.136, "median_bond_angstrom": 1.778}, "Si": {"anions_around": 4.0, "median_bond_angstrom": 1.62}}, "largest_force_left_ev_angstrom": 0.039, "structure_from_learned_potential": {"lattice_angstrom": [[12.007, 0.0, 0.0], [0.0, 12.007, 0.0], [0.0, 0.0, 12.007]], "sites_fractional": [["O", 0.3519, 0.7376, 0.2564], ["Al", 0.6204, 0.1988, 0.1169], ["O", 0.4054, 0.002, 0.9316], ["O", 0.7373, 0.7104, 0.1248], ["Al", 0.6324, 0.7918, 0.1732], ["O", 0.1234, 0.3464, 0.4584], ["Al", 0.0072, 0.9549, 0.9439], ["O", 0.4087, 0.5451, 0.3844], ["O", 0.2623, 0.8307, 0.6136], ["Al", 0.565, 0.5103, 0.7382], ["O", 0.6922, 0.861, 0.4819], ["O", 0.8044, 0.5637, 0.4663], ["O", 0.8241, 0.411, 0.3096], ["O", 0.2006, 0.6305, 0.3799], ["O", 0.5411, 0.3013, 0.0332], ["O", 0.1608, 0.0304, 0.6274], ["O", 0.3586, 0.604, 0.0829], ["O", 0.9169, 0.223, 0.0822], ["Si", 0.8633, 0.2586, 0.5544], ["Si", 0.1495, 0.8989, 0.6007], ["O", 0.2765, 0.2041, 0.5465], ["O", 0.8159, 0.6355, 0.9394], ["O", 0.2792, 0.4311, 0.5585], ["O", 0.5555, 0.2781, 0.6417], ["O", 0.7447, 0.69, 0.6263], ["Al", 0.0513, 0.4389, 0.5463], ["Si", 0.8515, 0.1227, 0.0187], ["O", 0.162, 0.2296, 0.725], ["Al", 0.7705, 0.8742, 0.3599], ["Al", 0.2102, 0.2842, 0.0047], ["O", 0.0095, 0.3719, 0.2001], ["Si", 0.5746, 0.2734, 0.7723], ["O", 0.7425, 0.2874, 0.4935], ["Al", 0.9496, 0.8845, 0.4705], ["Si", 0.019, 0.2395, 0.1673], ["O", 0.8871, 0.7715, 0.3972], ["O", 0.5346, 0.1169, 0.1925], ["Si", 0.3371, 0.4782, 0.1301], ["O", 0.5656, 0.7323, 0.2888], ["Si", 0.1676, 0.3539, 0.7761], ["O", 0.3327, 0.0944, 0.7373], ["O", 0.8622, 0.5246, 0.1196], ["O", 0.9362, 0.9609, 0.8154], ["Si", 0.3229, 0.498, 0.665], ["O", 0.2641, 0.6181, 0.6767], ["Si", 0.9388, 0.8638, 0.7299], ["O", 0.8871, 0.7527, 0.791], ["Al", 0.1921, 0.8449, 0.9364], ["O", 0.0214, 0.5771, 0.5181], ["Al", 0.5536, 0.9845, 0.2286], ["Si", 0.3071, 0.7442, 0.7094], ["O", 0.3989, 0.7486, 0.4468], ["O", 0.4958, 0.1878, 0.8422], ["O", 0.0613, 0.8379, 0.6853], ["O", 0.4535, 0.5146, 0.6538], ["Si", 0.727, 0.825, 0.6038], ["Al", 0.5554, 0.7689, 0.7834], ["O", 0.6588, 0.3182, 0.1994], ["O", 0.3278, 0.3891, 0.0259], ["O", 0.7774, 0.1712, 0.312], ["O", 0.5268, 0.8831, 0.1191], ["O", 0.0888, 0.8914, 0.481], ["O", 0.3408, 0.3219, 0.3787], ["Al", 0.5851, 0.4133, 0.1197], ["Si", 0.8321, 0.2444, 0.8012], ["O", 0.2294, 0.4747, 0.2067], ["O", 0.3218, 0.2112, 0.9322], ["O", 0.4556, 0.4399, 0.1947], ["Si", 0.8936, 0.1222, 0.3535], ["O", 0.1491, 0.9815, 0.9381], ["O", 0.9204, 0.377, 0.5678], ["Al", 0.4461, 0.8788, 0.9959], ["Si", 0.7622, 0.5955, 0.0617], ["Al", 0.7753, 0.6535, 0.7933], ["O", 0.2568, 0.779, 0.8282], ["O", 0.8439, 0.1999, 0.6736], ["O", 0.6984, 0.266, 0.8147], ["O", 0.0434, 0.801, 0.9586], ["O", 0.1646, 0.6847, 0.1574], ["O", 0.6563, 0.8535, 0.7121], ["O", 0.9968, 0.1524, 0.2713], ["Al", 0.9635, 0.4731, 0.7823], ["Si", 0.3301, 0.6493, 0.3848], ["O", 0.5243, 0.3928, 0.8286], ["Al", 0.4469, 0.4121, 0.3471], ["Si", 0.7756, 0.5583, 0.5932], ["O", 0.0829, 0.4308, 0.6995], ["O", 0.9157, 0.0071, 0.0418], ["O", 0.8637, 0.8767, 0.6097], ["Si", 0.2919, 0.7127, 0.1319], ["O", 0.02, 0.5697, 0.8693], ["O", 0.6651, 0.4774, 0.6205], ["O", 0.6287, 0.6292, 0.7953], ["O", 0.6513, 0.5207, 0.0536], ["O", 0.8786, 0.9823, 0.3806], ["O", 0.9894, 0.5642, 0.2899], ["O", 0.4398, 0.746, 0.7054], ["O", 0.2914, 0.4128, 0.7701], ["Al", 0.9299, 0.624, 0.4198], ["Al", 0.1384, 0.5793, 0.2579], ["Al", 0.9633, 0.6897, 0.9114], ["Si", 0.3814, 0.1086, 0.8603], ["O", 0.8455, 0.5439, 0.7124], ["O", 0.3069, 0.8172, 0.0445], ["O", 0.9257, 0.168, 0.4768], ["O", 0.1312, 0.3469, 0.9032], ["O", 0.6904, 0.911, 0.2465], ["O", 0.8657, 0.1498, 0.8868], ["O", 0.1409, 0.226, 0.1133], ["Al", 0.7217, 0.3091, 0.334], ["Al", 0.6212, 0.3553, 0.5395], ["O", 0.7221, 0.1262, 0.0493], ["O", 0.5307, 0.7988, 0.918], ["Al", 0.4341, 0.3183, 0.9374], ["Si", 0.4602, 0.7992, 0.3364], ["Si", 0.9134, 0.461, 0.2275], ["Si", 0.2333, 0.139, 0.6556], ["O", 0.4679, 0.9303, 0.3331], ["Si", 0.2538, 0.3218, 0.4792], ["O", 0.5794, 0.3717, 0.4005], ["O", 0.8955, 0.3569, 0.826]]}, "structure_after_r2scan": {"lattice_angstrom": [[11.923, 0.035, 0.133], [0.035, 11.99, 0.444], [0.133, 0.444, 12.191]], "sites_fractional": [["O", 0.3484, 0.732, 0.25], ["Al", 0.6269, 0.1977, 0.1258], ["O", 0.4078, 0.0035, 0.9415], ["O", 0.7329, 0.7123, 0.1195], ["Al", 0.6351, 0.7901, 0.1812], ["O", 0.1229, 0.3562, 0.4706], ["Al", 0.0033, 0.9482, 0.9363], ["O", 0.4123, 0.5405, 0.3636], ["O", 0.2692, 0.8396, 0.6154], ["Al", 0.5656, 0.5149, 0.7325], ["O", 0.6952, 0.866, 0.483], ["O", 0.8027, 0.5702, 0.4643], ["O", 0.8146, 0.4144, 0.3125], ["O", 0.1945, 0.6094, 0.369], ["O", 0.5496, 0.3008, 0.0338], ["O", 0.1696, 0.0396, 0.6264], ["O", 0.3605, 0.602, 0.0835], ["O", 0.9288, 0.2165, 0.0757], ["Si", 0.8633, 0.262, 0.5562], ["Si", 0.1562, 0.9102, 0.6009], ["O", 0.284, 0.2241, 0.5667], ["O", 0.8106, 0.6391, 0.9354], ["O", 0.2846, 0.4511, 0.5468], ["O", 0.5491, 0.284, 0.6437], ["O", 0.7526, 0.689, 0.6237], ["Al", 0.0466, 0.4468, 0.5501], ["Si", 0.859, 0.1171, 0.0238], ["O", 0.1509, 0.2262, 0.7348], ["Al", 0.7745, 0.8832, 0.3616], ["Al", 0.213, 0.2911, 0.0057], ["O", 0.9989, 0.3735, 0.1951], ["Si", 0.5736, 0.2767, 0.7708], ["O", 0.7402, 0.2884, 0.5004], ["Al", 0.9571, 0.8858, 0.4691], ["Si", 0.019, 0.2432, 0.1662], ["O", 0.8939, 0.7797, 0.3948], ["O", 0.532, 0.1147, 0.1952], ["Si", 0.3358, 0.4725, 0.1258], ["O", 0.5628, 0.726, 0.2948], ["Si", 0.1648, 0.3511, 0.7745], ["O", 0.33, 0.1004, 0.7516], ["O", 0.8588, 0.5312, 0.1191], ["O", 0.9262, 0.955, 0.813], ["Si", 0.3243, 0.5026, 0.6575], ["O", 0.2655, 0.6212, 0.6778], ["Si", 0.9398, 0.8655, 0.727], ["O", 0.8935, 0.7462, 0.7823], ["Al", 0.1915, 0.8387, 0.9303], ["O", 0.0172, 0.5863, 0.5171], ["Al", 0.5487, 0.9786, 0.2264], ["Si", 0.3091, 0.7445, 0.7102], ["O", 0.3815, 0.7311, 0.4407], ["O", 0.4964, 0.1908, 0.8491], ["O", 0.0668, 0.8486, 0.6884], ["O", 0.4562, 0.5195, 0.6477], ["Si", 0.7327, 0.8251, 0.6027], ["Al", 0.5569, 0.7666, 0.7869], ["O", 0.6563, 0.3158, 0.2038], ["O", 0.3322, 0.3921, 0.0208], ["O", 0.7723, 0.174, 0.3244], ["O", 0.5296, 0.881, 0.1197], ["O", 0.0951, 0.9057, 0.4843], ["O", 0.3359, 0.3243, 0.3819], ["Al", 0.5841, 0.41, 0.1175], ["Si", 0.8337, 0.2397, 0.8008], ["O", 0.2231, 0.4638, 0.1974], ["O", 0.3232, 0.213, 0.941], ["O", 0.4521, 0.4278, 0.19], ["Si", 0.8923, 0.1294, 0.3618], ["O", 0.1463, 0.975, 0.9235], ["O", 0.9142, 0.3838, 0.5653], ["Al", 0.451, 0.8754, 0.9983], ["Si", 0.7568, 0.6006, 0.0591], ["Al", 0.777, 0.6514, 0.7873], ["O", 0.2553, 0.7711, 0.8274], ["O", 0.8542, 0.1987, 0.6776], ["O", 0.6992, 0.2656, 0.8061], ["O", 0.0407, 0.7928, 0.953], ["O", 0.1628, 0.6796, 0.1523], ["O", 0.6642, 0.8473, 0.7124], ["O", 0.9943, 0.1579, 0.2749], ["Al", 0.9636, 0.47, 0.7892], ["Si", 0.3231, 0.6352, 0.3738], ["O", 0.5254, 0.3942, 0.8261], ["Al", 0.4476, 0.4062, 0.3415], ["Si", 0.783, 0.5571, 0.5929], ["O", 0.0791, 0.433, 0.6992], ["O", 0.9223, 0.9984, 0.0419], ["O", 0.8691, 0.8778, 0.6058], ["Si", 0.2916, 0.7086, 0.1287], ["O", 0.0155, 0.5616, 0.8742], ["O", 0.6688, 0.4782, 0.6211], ["O", 0.629, 0.626, 0.7935], ["O", 0.6472, 0.5246, 0.054], ["O", 0.8806, 0.9889, 0.3857], ["O", 0.984, 0.5608, 0.2885], ["O", 0.4432, 0.7451, 0.7095], ["O", 0.2905, 0.4047, 0.7556], ["Al", 0.9295, 0.6289, 0.4134], ["Al", 0.134, 0.5668, 0.2502], ["Al", 0.9622, 0.684, 0.9076], ["Si", 0.38, 0.1127, 0.8701], ["O", 0.8475, 0.5398, 0.7141], ["O", 0.3077, 0.8144, 0.038], ["O", 0.9259, 0.1753, 0.4788], ["O", 0.1324, 0.3488, 0.9017], ["O", 0.6898, 0.9075, 0.2494], ["O", 0.8608, 0.1421, 0.8911], ["O", 0.1456, 0.2347, 0.1201], ["Al", 0.7143, 0.3095, 0.3396], ["Al", 0.621, 0.3623, 0.5407], ["O", 0.7321, 0.1236, 0.0681], ["O", 0.5314, 0.7987, 0.917], ["Al", 0.4413, 0.3155, 0.9411], ["Si", 0.4521, 0.7888, 0.335], ["Si", 0.9062, 0.4637, 0.2284], ["Si", 0.2328, 0.1458, 0.6674], ["O", 0.4586, 0.92, 0.329], ["Si", 0.255, 0.3353, 0.4863], ["O", 0.5785, 0.3703, 0.402], ["O", 0.8979, 0.3484, 0.8282]]}, "run_times": ["r²SCAN and HSE06 on the channel's crystal in our DFT code (8 atoms): 279 s on 16 vCPUs (AMD EPYC).", "melt, quench and vibrations of the glass with PET-MAD, 6 runs (121 atoms): 1,973 to 2,787 s each on 4 vCPUs (AMD EPYC).", "r²SCAN relaxation of the glass in our DFT code, 6 runs (121 atoms): 88 to 274 s each on 16 vCPUs (AMD EPYC).", "levels of the glass in our DFT code, once with HSE06 and twice with dielectric-dependent PBE0, 6 runs (121 atoms): 221 to 248 s each on 16 vCPUs (AMD EPYC).", "melt and quench of the insulator on the channel with PET-MAD, 10 runs (265 atoms): 901 to 1,931 s each on 16 vCPUs (AMD EPYC, Intel Xeon).", "r²SCAN relaxation of the stack in our DFT code, 10 runs (265 atoms): 220 to 509 s each on 16 vCPUs (AMD EPYC, Intel Xeon)."]}